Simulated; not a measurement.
{"formula": "YScSe3", "space_group": "C2/m", "property": "point defect", "of": {"defect": "Mg on Y's site"}, "method": {"name": "DD-RSH-CAM supercell at one k-point, with the atoms held where r²SCAN+rVV10 left them after a search in PBEsol, and corrected for its size", "program": "VASP 6.6.1, with our DFT code for the band gap and the permittivities, and pydefect 0.10.1 for the correction", "known_error": "Four deep acceptors' levels were 0.4 to 1.2 eV deeper than measured."}, "notes": ["Charges from +1 to −1 were calculated, in a supercell of 50 atoms whose images lie 11.0 Å apart. There, at one mean-value k-point, away from Γ, VASP relaxed nine defect structures with PBEsol, and then, with r²SCAN+rVV10, the best at each charge that the defect held. A relaxation stops, often at its first step in the second functional, once it is predicted to gain under 4 meV more in the first or 8 meV in the second, and that gain is counted. One that runs out of steps may have up to 50 meV left. The size correction (after Kumagai and Oba) uses a static permittivity of 18 to 26 by axis.", "Only the nearest neighbours are listed, so longer bonds may be left out."], "caution": "The crystal's structure or ground state is in some doubt; see the notes after the results.", "structure": {"cell": {"a": 6.822, "b": 12.063, "c": 6.68, "beta": 109.79}, "sites": [["Y", "4g", 0, 0.3318, 0], ["Sc", "2a", 0, 0, 0], ["Sc", "2d", 0, 0.5, 0.5], ["Se", "4i", 0.25, 0, 0.743], ["Se", "8j", 0.244, 0.156, 0.2535]], "relaxed_in": "r²SCAN+rVV10", "starting_structure": "a calculated one from the Alexandria database"}, "values": {"host_band_gap_eV": 1.7, "stable_charges": [0, -1], "further_charges_may_be_stable": true, "transition_levels": [{"charges": "0/-1", "above_valence_band_eV": 0.06, "below_conduction_band_eV": 1.64}]}, "ground_state": {"method": "r²SCAN+rVV10", "program": "our DFT code", "energy_above_hull_meV_per_atom": 25, "magnetic_order": "none"}, "notes_on_the_results": {"notes": ["VASP then ran DD-RSH-CAM on three of the defect's structures and on the perfect cell, with the atoms held. Those are the states that were stable in r²SCAN or might become so, and the hybrid hasn't tested any other charge. The valence-band top is the perfect cell's highest level, moved by r²SCAN's step from its k-point to the true top, and the gap of 1.7 eV is DD-RSH-CAM's by our DFT code. DD-RSH-CAM's share of exact exchange falls from 100% at short range to 13% at long range, which is the inverse of the crystal's electronic permittivity, and is half way between at 0.4 Å.", "As the Fermi level rises through the gap, the defect's charge goes from 0 to −1. (0/−1) lies 0.06 eV above the valence-band top and 1.64 eV below the conduction-band bottom. No positive state was found to be stable in the gap (but no starting structure put a second hole into the first one's distortion).", "Counting from the valence-band top, the study from r²SCAN+rVV10's energies, in HSE06's gap of 1.4 eV, has (0/−1) at 0.02 eV. That puts (0/−1) 1.42 eV below HSE06's conduction-band bottom. That study's energy at a charge of 0 isn't plain r²SCAN's, whose self-interaction tends to spread a carrier. The trapped hole's energy is taken from its orbital, as calculated in the same structure without that carrier.", "At a charge of −1, it has 6 Se at 2.68 to 2.94 Å, where Y had 6 Se at 2.82 to 2.87 Å. At a charge of 0, with one unpaired electron and 78% of the atoms' spin on two Se, it has 6 Se at 2.71 to 2.75 Å, where Y had 6 Se at 2.82 to 2.87 Å.", "The remaining notes are on the crystal's structure and ground state.", "At its size, the gap in r²SCAN+rVV10 is typically 20 to 40% too narrow, by our tests, and can be under half the real one."]}, "run_times": {"this_property": ["Our DFT code, r²SCAN DFPT permittivity and Born charges with their ground state (10 atoms, 4×4×4 k-mesh, further k-points of its own for the field's response): 97 s on 16 vCPUs (Intel Xeon).", "Our DFT code, RPA@r²SCAN dielectric matrix at one q-point with its ground state (10 atoms, 3 k-points, 1,079 empty bands, 150 eV screening cutoff): 24 s on 16 vCPUs (Intel Xeon).", "Our DFT code, DD-RSH-CAM single point (10 atoms, 4×4×4 k-mesh): 4.2 min on 16 vCPUs (Intel Xeon).", "Our DFT code, r²SCAN single point, 2 runs (10 atoms): 8 s (36 k-points) and 21 s (180 k-points) on 4 vCPUs (AMD EPYC).", "Our DFT code, r²SCAN single point with band energies, 3 runs (10 atoms): from 12 s (80 k-points, bands at 4 k-points) to 25 s (36 k-points, bands at 68 k-points) on 4 vCPUs (AMD EPYC), summing to 50 s.", "Our DFT code, HSE06 single point (10 atoms, 4×4×4 k-mesh): 78 s on 16 vCPUs (AMD EPYC).", "Our DFT code, r²SCAN DFPT Γ-point phonons, permittivity and Born charges with their ground state (10 atoms, 4×4×4 k-mesh, further k-points of its own for the field's response): 65 s on 16 vCPUs (AMD EPYC).", "pydefect, finite-size charge corrections, 17 runs: 2 to 5 s each on 4 vCPUs, summing to 47 s.", "Its runs, timed or not, include those on the perfect crystal, and the semilocal search for the defect's structures."]}}